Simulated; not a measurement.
{"reaction": "[TaO(OH)₃(H₂O)₂] + NO₃⁻ + H⁺ ⇌ [Ta(NO₃)(OH)₄(H₂O)] + H₂O", "what": "Exchange of hydroxide, oxide or water for NO₃⁻, and a proton, to give Ta(V) with 1 × nitrate, at a net charge of 0", "ligand": {"name": "nitrate", "as_a_neutral_molecule": "HNO₃", "SMILES_without_its_movable_protons,_and_with_its_donors_numbered": "[O-:1][N+]([O-:2])=[O:3]"}, "about": "An equilibrium in water at 25 °C and infinite dilution, of the sort that decides what wet etches, cleans and polishes dissolve and keep in solution. A complex here has one central atom, and is given in its lowest form found, with whatever number of bound waters that has. Ions and ligands are crossed to fill series, so many of these species would really precipitate, polymerise or react further, or form too slowly to be seen, and none of that is considered.", "series": ["Exchange of hydroxide, oxide or water for NO₃⁻, and a proton, to give M(V) with 1 × nitrate, at a net charge of 0", "Exchange of hydroxide, oxide or water for L, with a charge of −1, and a proton, to give Ta(V) with 1 × L, at a net charge of 0", "Exchange of hydroxide, oxide or water for NO₃⁻, and a proton, to give Ta(V) with n × nitrate, at a net charge of 0", "Exchange of hydroxide, oxide or water for NO₃⁻, and a proton, to give Ta(V) with 1 × nitrate, at a net charge of q"], "method": {"solvent": "There are two models of the water, both inside a continuum. The fuller one gives each solute 12 explicit outer waters, beyond any that are bound to its centre. The other has no outer waters. The continuum has no hydrogen bonds, and hydrates small or highly charged ions too weakly, so without outer waters a reaction that neutralises charge is often too favourable by many powers of ten.", "structures": "The learned potential OrbMol-v2, with a cheap continuum and corrections from DFT, searched the number of bound waters, the donors, the protons' places, the shape and the conformation. The lowest forms were then relaxed in B3LYP-D4 by PySCF, in C-PCM water with SMD's radii, with def2-SVP on H to F, def2-TZVP on heavier atoms (less the main groups' f functions), and diffuse functions on N, chalcogens and halogens. They were ranked by their free energy in ωB97M-V, the main method, less 8 kJ/mol for each bound water, which is our estimate of its gain from outer waters. The lowest was given outer waters, as were any close second and any likely form with one or two more bound waters, which may last only among outer ones. The lowest of those was then taken, by that method and the potential's vibrations, or by DFT's own where those were in doubt. It's used in every method. The model with no outer waters uses the form from which that cluster was begun, which needn't be its own lowest. Except under its clusters, a species is described below as it is with no outer waters.", "outer_waters": "The learned potential searched about 250 arrangements of the outer waters on that form, and B3LYP-D4 relaxed the whole of the likeliest cluster in which the solute keeps its protons and ligands. Its vibrations are from one-sided differences of DFT's forces, less the potential's estimate of their anharmonic error. A solute X has the chemical potential of X(H₂O)₁₂, less that of (H₂O)₁₂ at a twelfth of the liquid's concentration. One minimum so stands for the liquid's many arrangements. Bound waters may come off as it relaxes, which leaves more than 12 outer ones, and those further ones are subtracted at water's own chemical potential. The solute's conformation isn't searched again among the waters, so it may keep an inner hydrogen bond that they would really open. A free ligand, or an ion with only water's ligands, usually has the mean of two or three independent searches. Any CCSD(T) value with outer waters is ωB97M-V's, plus what CCSD(T) changes in the reaction without them, in which each proton is for this counted as H₃O⁺ less H₂O. There is none if a species has another form among the waters.", "free_energies": "All methods share the terms for nuclear motion: a rigid rotor with B3LYP-D4's unscaled harmonic vibrations, from differences of its forces, with Grimme's free-rotor entropy for modes under about 100 cm⁻¹. Small imaginary wavenumbers, which waters' nearly free turns often give, count as real. The terms include the spin's multiplicity and the symmetry number, which for a complex and its clusters is that of its donors on the nearest ideal polyhedron, halved if it's chiral and its ligand isn't. A linear complex has the whole molecule's, if that is larger. Other forms, conformers and orbital degeneracy aren't counted. Solutes are at 1 mol/L, and water is the pure liquid.", "stand_ins": "So it searched again, with a closed-shell element standing in for the centre, for the outer waters of [TaO(OH)₃(H₂O)₂], and for the outer waters of [Ta(NO₃)(OH)₄(H₂O)]. DFT relaxed both results with the real element, and the second was taken if it was clearly lower or a new form.", "energies": "Final energies are single points by PySCF, in the def2-TZVPD basis with density fitting, in SMD's continuum of water at 25 °C, with SMD18's radii for Br and I and at least 2 Å for each metal. Elements past Kr have def2's scalar-relativistic core potentials, and there is no other relativity, no spin–orbit coupling and no counterpoise correction. The second continuum is C-PCM, with 1.2 times the van der Waals radii (1.32 Å for H, and at least 2.4 Å for metals) and no surface tensions. The values in a vacuum are on the same structures. There most ions with two or more negative charges don't bind their last electrons, which only the basis holds in. CCSD(T) is a composite estimate of its basis limit in a vacuum, with ωB97M-V's solvation energy added: Hartree–Fock in quadruple zeta, MP2's correlation extrapolated from triple and quadruple zeta (both by PySCF), and Psi4's DLPNO-CCSD(T) less its local MP2 in triple zeta, with its normal cut-offs, but for a tight one on pairs and looser ones on triples. The bases are jun-cc-pV(n+d)Z for H, B to F and Al to Cl, cc-pwCVnZ for the d block, and aug-cc-pwCVnZ less its highest diffuse shell for the heavier p block, with core potentials from Cu on. The d block's outer cores and the heavier p block's d shells are correlated, and other cores are frozen. On 14 small reactions of ours, the local approximation was 0.014 eV (0.6% of their mean size) from canonical CCSD(T) on average, and at most 0.04 eV (3%), and bound every complex a little too weakly. The local approximation can err more for a metal's oxo ions than for other species. On seven such reactions it was within 0.04 eV of canonical CCSD(T) for four, and off by 1.0, 2.2 and 2.3 powers of ten for the rest, the last being for HMnO₄'s pKa with no outer waters, which it puts at −2.0 against the canonical −4.3 (about 50% off).", "water": "With outer waters, a water molecule's chemical potential is the step from (H₂O)₁₂ to (H₂O)₁₃, by the means of about 16 searches of each. Without them, it's that of one molecule in the continuum, at 55.34 mol/L.", "protons": "With outer waters, the proton's chemical potential is calculated, as the step from (H₂O)₁₂ to H⁺(H₂O)₁₂. Without them it isn't calculated: its hydration free energy is −1112.5 kJ/mol, which Tissandier and colleagues derived from measurements (as given by Kelly, Cramer and Truhlar, J. Phys. Chem. B 111, 408).", "properties": "Charges, spins and Wiberg's bond orders are of ωB97M-V's orbitals in SMD, in intrinsic atomic orbitals that are built on the free atoms' Hartree–Fock orbitals. The frontier levels are that calculation's too, where the lowest empty one is often a diffuse state, and the dipole is about the centre of mass.", "tests": "Of 464 species that were searched again with twice the starts, 13 came out over 14 kJ/mol lower with outer waters, which is 2.5 powers of ten in a constant, and 13 as much higher. The largest fall was 25 kJ/mol. Of 925 searches of outer waters on ions that had several, 1 ended over 25 kJ/mol above their middle one, or the lower of two. Such a stray is left out, but wouldn't be noticed in a complex with a ligand, which nearly always has only one. In 189 reactions with no outer waters, ωB97M-V/def2-QZVPPD was 2.9 kJ/mol from the main method on average (4.2% of their free energies' mean size). In 189 reactions with no outer waters, ωB97M-V by Psi4 was 0.9 kJ/mol from the main method on average (1.3% of their free energies' mean size).", "runs": "The runs below include those on rival forms, whose warnings needn't apply to the forms that are used."}, "results": [{"model": "with 12 outer waters", "equation": "[TaO(OH)₃(H₂O)₂] + NO₃⁻ + H⁺ ⇌ [Ta(NO₃)(OH)₄(H₂O)] + H₂O", "known_error": "We found too few measured constants of this sort to check it. As a rough guide, this is the check of our binding constants. Against 553 binding constants that were measured, or follow from measured constants, ωB97M-V's values with 12 outer waters were 2.5 powers of ten off on average (50% of their mean size), with a mean error of +1.8.", "scatter": "Independent searches of one solute's outer waters scatter by about 6 kJ/mol, which here is a standard deviation of about 1.4 in the value.", "log₁₀ K of exchange": {"ωB97M-V": 2.5, "PBE0-D3(BJ)": 2.5, "r²SCAN-D4": 2.6}}, {"model": "with no outer waters", "equation": "[TaO(OH)₃(H₂O)₂] + NO₃⁻ + H⁺ ⇌ [Ta(NO₃)(OH)₄(H₂O)] + H₂O", "known_error": "We found too few measured constants of this sort to check it. As a rough guide, this is the check of our binding constants. Against 553 binding constants that were measured, or follow from measured constants, ωB97M-V's values with no outer waters were 9.3 powers of ten off on average (185% of their mean size), with a mean error of +9.3.", "log₁₀ K of exchange": {"ωB97M-V": 2.0, "PBE0-D3(BJ)": 4.4, "r²SCAN-D4": 4.4, "LC-ωPBE-D3(BJ)": 4.5}, "in_another_continuum": {"ωB97M-V in C-PCM": 3.9}}], "free_energy's_parts_kJ_per_mol": {"ωB97M-V energy in a vacuum": -1533.8, "ωB97M-V SMD solvation": 350.2, "the protons' cited hydration": 1112.5, "B3LYP-D4 nuclear motion, with spin and symmetry": 59.5, "total with no outer waters": -11.5, "ωB97M-V change to the model with outer waters": -2.5, "total with 12 outer waters": -14.1}, "species": [{"species": "[TaO(OH)₃(H₂O)₂]", "spin": "singlet", "coordination_number": 6, "shape": "distorted octahedral", "opposite_each_other": ["H₂O and O", "H₂O and OH", "OH and OH"], "bonds_to_the_centre": [{"donor": "O", "B3LYP-D4_lengths_Å": [1.771], "ωB97M-V_bond_orders": [1.7]}, {"donor": "OH", "B3LYP-D4_lengths_Å": [1.96, 1.98, 1.981], "ωB97M-V_bond_orders": [0.83, 0.78, 0.77]}, {"donor": "H₂O", "B3LYP-D4_lengths_Å": [2.268, 2.445], "ωB97M-V_bond_orders": [0.3, 0.19]}], "ωB97M-V_charges_e": {"Ta": 1.89, "OH, on average": -0.46, "H₂O, on average": 0.16, "O": -0.81}, "most_positive_proton": {"on": "O", "ωB97M-V_charge_e": 0.441, "B3LYP-D4_bond_length_Å": 0.971}, "ωB97M-V_levels_eV": {"highest filled": -10.552, "lowest empty": 0.612}, "ωB97M-V_dipole_D": 18.75, "ωB97M-V_SMD_solvation_energy_kJ_per_mol": -246.6, "CCSD_T1_diagnostic": 0.0189, "B3LYP-D4_zero_point_energy_kJ_per_mol": 237.2, "symmetry_number": 1, "searched": {"relaxations by the learned potential": 264, "constitutions ranked by DFT": 14, "forms that DFT began to relax": 7}, "other_forms": [{"form": "[Ta(OH)₅(H₂O)]", "spin": "singlet", "shape": "octahedral", "donors": {"OH": 5, "H₂O": 1}, "free_energy_above_it_with_no_outer_waters_kJ_per_mol": {"ωB97M-V": -6.3, "PBE0-D3(BJ)": -4.6, "r²SCAN-D4": -7.1, "LC-ωPBE-D3(BJ)": -8.1}}, {"form": "[Ta(OH)₅]", "spin": "singlet", "shape": "trigonal bipyramidal", "donors": {"OH": 5}, "free_energy_above_it_with_no_outer_waters_kJ_per_mol": {"ωB97M-V": 4.1, "PBE0-D3(BJ)": -0.4, "r²SCAN-D4": 3.8, "LC-ωPBE-D3(BJ)": -0.5}}], "forms_compared_with_outer_waters": {"about": "Each is from its own search, and as DFT left it. Their free energies are by ωB97M-V and the learned potential's vibrations, and are unsure by about 10 kJ/mol. ", "forms": [{"form": "[TaO(OH)₃(H₂O)₂]", "spin": "singlet", "shape": "octahedral", "donors": {"OH": 3, "H₂O": 2, "O": 1}, "free_energy_kJ_per_mol": 0}, {"form": "[Ta(OH)₅(H₂O)]", "spin": "singlet", "shape": "octahedral", "donors": {"OH": 5, "H₂O": 1}, "free_energy_kJ_per_mol": 1}]}, "its_clusters_with_outer_waters": [{"hydrogen_bonds_given_to_the_outer_waters": 6, "hydrogen_bonds_taken_from_them": 4, "ωB97M-V_charge_on_them_e": 0.1, "B3LYP-D4_bonds_to_the_centre_Å": {"O": [1.796], "OH": [1.96, 1.962, 2.007], "H₂O": [2.196, 2.381]}, "ωB97M-V_chemical_potential_less_that_with_no_outer_waters_kJ_per_mol": -24.8}, {"hydrogen_bonds_given_to_the_outer_waters": 7, "hydrogen_bonds_taken_from_them": 6, "ωB97M-V_charge_on_them_e": 0.1, "B3LYP-D4_bonds_to_the_centre_Å": {"O": [1.787], "OH": [1.928, 1.988, 2.009], "H₂O": [2.242, 2.423]}, "ωB97M-V_chemical_potential_less_that_with_no_outer_waters_kJ_per_mol": -14.5}]}, {"species": "NO₃⁻", "spin": "singlet", "ωB97M-V_most_negative_donor's_charge_e": -0.6, "ωB97M-V_levels_eV": {"highest filled": -9.76, "lowest empty": 1.329}, "ωB97M-V_dipole_D": 0.0, "ωB97M-V_SMD_solvation_energy_kJ_per_mol": -255.6, "CCSD_T1_diagnostic": 0.0188, "B3LYP-D4_zero_point_energy_kJ_per_mol": 36.6, "symmetry_number": 6, "searched": {"relaxations by the learned potential": 132, "constitutions ranked by DFT": 1, "forms that DFT began to relax": 1}, "its_clusters_with_outer_waters": [{"hydrogen_bonds_given_to_the_outer_waters": 0, "hydrogen_bonds_taken_from_them": 5, "ωB97M-V_charge_on_them_e": -0.22, "ωB97M-V_chemical_potential_less_that_with_no_outer_waters_kJ_per_mol": 8.0}, {"hydrogen_bonds_given_to_the_outer_waters": 0, "hydrogen_bonds_taken_from_them": 5, "ωB97M-V_charge_on_them_e": -0.22, "ωB97M-V_chemical_potential_less_that_with_no_outer_waters_kJ_per_mol": 6.3}, {"hydrogen_bonds_given_to_the_outer_waters": 0, "hydrogen_bonds_taken_from_them": 6, "ωB97M-V_charge_on_them_e": -0.24, "ωB97M-V_chemical_potential_less_that_with_no_outer_waters_kJ_per_mol": 8.5}]}, {"species": "[Ta(NO₃)(OH)₄(H₂O)]", "spin": "singlet", "coordination_number": 6, "shape": "distorted octahedral", "opposite_each_other": ["H₂O and OH", "O of NO₃ and OH", "OH and OH"], "bonds_to_the_centre": [{"donor": "O of NO₃", "B3LYP-D4_lengths_Å": [2.285], "ωB97M-V_bond_orders": [0.31]}, {"donor": "OH", "B3LYP-D4_lengths_Å": [1.911, 1.914, 1.915, 1.918], "ωB97M-V_bond_orders": [0.96, 0.97, 0.95, 0.94]}, {"donor": "H₂O", "B3LYP-D4_lengths_Å": [2.259], "ωB97M-V_bond_orders": [0.32]}], "ωB97M-V_charges_e": {"Ta": 2.0, "NO₃": -0.72, "OH, on average": -0.36, "H₂O": 0.15}, "most_positive_proton": {"on": "O", "ωB97M-V_charge_e": 0.438, "B3LYP-D4_bond_length_Å": 0.972}, "ωB97M-V_levels_eV": {"highest filled": -10.765, "lowest empty": 0.548}, "ωB97M-V_dipole_D": 8.96, "ωB97M-V_SMD_solvation_energy_kJ_per_mol": -121.2, "CCSD_T1_diagnostic": 0.0188, "B3LYP-D4_zero_point_energy_kJ_per_mol": 241.3, "symmetry_number": 1, "searched": {"relaxations by the learned potential": 528, "constitutions ranked by DFT": 60, "forms that DFT began to relax": 10}, "other_forms": [{"form": "[Ta(NO₃)(OH)₄(H₂O)]", "spin": "singlet", "shape": "pentagonal bipyramidal", "donors": {"O of NO₃": 2, "OH": 4, "H₂O": 1}, "free_energy_above_it_with_no_outer_waters_kJ_per_mol": {"ωB97M-V": -2.2, "PBE0-D3(BJ)": 2.8, "r²SCAN-D4": -3.6, "LC-ωPBE-D3(BJ)": 0.6}}, {"form": "[Ta(NO₃)(OH)₄]", "spin": "singlet", "shape": "octahedral", "donors": {"O of NO₃": 2, "OH": 4}, "free_energy_above_it_with_no_outer_waters_kJ_per_mol": {"ωB97M-V": 9.3, "PBE0-D3(BJ)": 8.1, "r²SCAN-D4": 9.7, "LC-ωPBE-D3(BJ)": 7.5}}], "B3LYP-D4_harmonic_wavenumbers_cm⁻¹": "48 55 84 123 134 149 172 186 197 202 217 227 256 266 281 295 332 340 392 445 488 510 556 620 638 662 674 717 724 760 822 831 1100 1322 1490 1596 3427 3776 3788 3796 3819 3826", "B3LYP-D4_atoms_Å": "Ta 0.000 0.000 0.000; O 1.195 1.910 -0.380; N 0.889 3.154 -0.418; O -0.303 3.490 -0.541; O 1.794 3.980 -0.343; O -0.777 1.047 1.402; O 0.683 -0.392 -1.748; O 1.500 -0.629 1.011; O -1.194 -1.485 0.148; O -1.535 1.163 -1.180; H -1.117 1.951 1.468; H 0.803 0.145 -2.545; H 2.247 -1.120 0.635; H -1.179 -2.248 -0.452; H -1.342 2.125 -1.060; H -1.545 1.002 -2.138", "forms_compared_with_outer_waters": {"about": "Each is from its own search, and as DFT left it. Their free energies are by ωB97M-V and the learned potential's vibrations, and are unsure by about 10 kJ/mol. ", "forms": [{"form": "[Ta(NO₃)(OH)₄(H₂O)]", "spin": "singlet", "shape": "octahedral", "donors": {"O of NO₃": 1, "OH": 4, "H₂O": 1}, "free_energy_kJ_per_mol": 0}, {"form": "[Ta(NO₃)(OH)₄(H₂O)]", "spin": "singlet", "shape": "pentagonal bipyramidal", "donors": {"O of NO₃": 2, "OH": 4, "H₂O": 1}, "free_energy_kJ_per_mol": 10}]}, "its_clusters_with_outer_waters": [{"hydrogen_bonds_given_to_the_outer_waters": 5, "hydrogen_bonds_taken_from_them": 6, "ωB97M-V_charge_on_them_e": 0.16, "B3LYP-D4_bonds_to_the_centre_Å": {"O of NO₃": [2.353], "OH": [1.885, 1.891, 1.943, 1.985], "H₂O": [2.16]}, "ωB97M-V_chemical_potential_less_that_with_no_outer_waters_kJ_per_mol": -16.5}], "the_first_cluster's_B3LYP-D4_atoms_Å": "Ta 0.000 0.000 0.000; O 1.474 1.819 -0.237; N 1.465 2.957 0.326; O 1.054 3.087 1.485; O 1.888 3.936 -0.318; O -0.011 0.597 1.849; O 0.043 0.146 -1.980; O 1.554 -1.065 -0.005; O -1.348 -1.311 0.200; O -1.357 1.652 -0.305; H 0.329 1.496 2.044; H -0.413 0.869 -2.462; H 2.127 -1.394 -0.762; H -1.384 -2.172 -0.327; H -1.796 2.202 0.426; H -1.362 2.148 -1.163; O -1.502 5.303 2.276; H -2.143 6.019 2.402; H -0.846 5.653 1.623; O -1.311 -3.501 -1.238; H -0.764 -3.184 -2.000; H -2.174 -3.727 -1.616; O 2.444 0.748 -3.265; H 2.313 0.483 -4.189; H 1.608 0.491 -2.810; O -3.880 -0.568 1.273; H -3.051 -0.820 0.815; H -4.209 0.230 0.801; O -2.439 0.788 3.253; H -1.548 0.621 2.878; H -3.030 0.269 2.658; O 1.541 3.434 -3.122; H 1.750 3.677 -2.198; H 1.953 2.547 -3.231; O 2.911 -1.896 -2.123; H 3.070 -1.028 -2.546; H 2.107 -2.223 -2.586; O 0.325 -2.340 -3.102; H 0.110 -2.380 -4.046; H 0.151 -1.408 -2.821; O 0.388 6.246 0.498; H -0.004 6.586 -0.322; H 0.956 5.502 0.212; O -4.793 1.860 0.198; H -4.645 1.962 -0.755; H -4.086 2.397 0.621; O -2.617 2.945 1.542; H -2.225 3.809 1.831; H -2.566 2.316 2.302; O -1.005 2.574 -2.776; H -1.623 2.879 -3.455; H -0.120 2.987 -2.970"}], "run_times": ["a search by a learned potential (OrbMol-v2, with a cheap continuum), with single points by B3LYP-D4 in C-PCM water in PySCF, 4 runs (3 to 19 atoms): 18 to 321 s each on 8 vCPUs (AMD EPYC, Intel Xeon).", "relaxation of the likeliest forms by B3LYP-D4 in C-PCM water, in PySCF, 3 runs (13 to 16 atoms): 69 to 506 s each on 8 vCPUs (AMD EPYC).", "a search by a learned potential (OrbMol-v2, with a cheap continuum), with single points and forces by B3LYP-D4 in C-PCM water in PySCF, 3 runs (19 to 22 atoms): 181 to 588 s each on 8 vCPUs (AMD EPYC).", "relaxation of the likeliest forms by B3LYP-D4 in C-PCM water, in PySCF, 3 runs (3 to 11 atoms): 17 to 43 s each on 4 vCPUs (AMD EPYC, Intel Xeon).", "vibrations by B3LYP-D4 in C-PCM water, in PySCF, 3 runs (3 to 11 atoms): 5 to 230 s each on 4 vCPUs (AMD EPYC, Intel Xeon).", "def2-TZVPD single points in PySCF, in four functionals in SMD water, and in ωB97M-V also in C-PCM and a vacuum, 12 runs (3 to 16 atoms): 11 to 567 s each on 4 vCPUs (AMD EPYC).", "vibrations by B3LYP-D4 in C-PCM water, in PySCF, 5 runs (13 to 16 atoms): 143 to 381 s each on 16 vCPUs (AMD EPYC).", "a search for forms with more bound waters by a learned potential (OrbMol-v2, with a cheap continuum), with single points by B3LYP-D4 in C-PCM water in PySCF (17 atoms): 41 s on 8 vCPUs (AMD EPYC).", "a search of outer waters by a learned potential (OrbMol-v2, with a cheap continuum), 9 runs (40 to 52 atoms): 566 to 1,456 s each on 32 vCPUs (AMD EPYC, Intel Xeon).", "relaxation with outer waters by B3LYP-D4 in C-PCM water, in PySCF, 15 runs (40 to 52 atoms): 320 to 2,210 s each on 16 vCPUs (AMD EPYC, Intel Xeon).", "a search of outer waters by a learned potential (OrbMol-v2, with a cheap continuum), with a closed-shell stand-in for the centre, 6 runs (50 to 52 atoms): 758 to 1,395 s each on 32 vCPUs (AMD EPYC, Intel Xeon).", "def2-TZVPD single points in PySCF, in three functionals in SMD water, 4 runs (50 atoms): 920 to 1,145 s each on 16 vCPUs (AMD EPYC).", "vibrations with outer waters by B3LYP-D4 in C-PCM water, in PySCF, 9 runs (40 to 52 atoms): 1,091 to 2,136 s each on 32 vCPUs (AMD EPYC, Intel Xeon).", "def2-TZVPD single points in PySCF, in three functionals in SMD water, 3 runs (40 atoms): 1,095 to 1,129 s each on 8 vCPUs (Intel Xeon).", "def2-TZVPD single points in PySCF, in three functionals in SMD water, 2 runs (52 atoms): 627 to 653 s each on 32 vCPUs (AMD EPYC, Intel Xeon)."]}